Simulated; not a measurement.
{"formula": "YScMg2", "space_group": "P4/mmm", "property": "relaxed structure and formation energy", "method": {"name": "r²SCAN", "program": "dft", "known_error": "On alloys and other crystals with few anions or none in our tests, it missed measured formation enthalpies by 0.05 eV per atom and volumes by 1.5% on average. Its competing phases and elements may have used any of our builds. Put on one zero, their energies agreed within 0.13 meV per atom in nine of ten, but about one magnetic run in fifty ended in another state."}, "notes": ["A learned potential took the relaxation's first steps, and DFT finished it. No distortion of lower symmetry was looked for, except any that an order of spins or orbitals brings, so the crystal may be unstable against one.", "The hull is built from a list of measured and predicted phases of these elements, in the same method. Most of those were relaxed by a learned potential and then loosely by DFT, which in a few left the potential's cell as it was.", "In our tests the cohesive energies of 22 transition metals missed by 0.4 eV per atom on average, and a compound carries its elements' errors in proportion.", "The states at the Fermi level are averaged over about 0.1 eV.", "The formation energy is relative to hcp Y (ferromagnetic in r²SCAN, unlike the real metal; the moments lower that metal by about 40 meV per Y atom), hcp Sc (ferromagnetic in r²SCAN, unlike the real metal; the moments lower that metal by about 40 meV per Sc atom) and hcp Mg."], "caution": "Some of these results are doubtful; see the notes after them.", "values": {"formation_energy_eV_per_atom": -0.055, "energy_above_hull_meV_per_atom": 26, "cohesive_energy_eV_per_atom": 2.95, "band_gap_eV": 0.0, "states_at_fermi_level_per_eV_per_atom": 0.96, "unenhanced_sommerfeld_coefficient_mJ_per_K2_per_mol_of_atoms": 2.26, "density_g_per_cm3": 2.96, "volume_Å3_per_atom": 25.58, "magnetic_order": "ferromagnetic", "kind_of_order_is_decided_in_this_method": false, "net_moment_μB_per_formula_unit": 0.41, "dimensions_of_bonding": 3, "is_polar": false, "nearest_neighbours_Å": {"Sc–Mg": 3.22, "Y–Mg": 3.22}, "neighbours": {"Y": "8 Mg at 3.22 Å, 4 Sc at 3.68 Å and 2 Y at 3.78 Å", "Sc": "8 Mg at 3.22 Å, 4 Y at 3.68 Å and 2 Sc at 3.78 Å", "Mg": "4 Y at 3.22 Å, 4 Sc at 3.22 Å and 6 Mg (4 at 3.68 and 2 at 3.78 Å)"}, "lowest_mixture_of_other_formulas": [{"formula": "YMg2", "space_group": "P6_3/mmc", "share_of_atoms": 0.75, "formation_energy_eV_per_atom": -0.108, "structure_is_from": "the Materials Project"}, {"formula": "Sc", "share_of_atoms": 0.25}], "energy_above_that_mixture_meV_per_atom": 26}, "structure": {"cell": {"a": 5.2, "c": 3.783}, "sites": [["Y", "1a", 0, 0, 0], ["Sc", "1c", 0.5, 0.5, 0], ["Mg", "2e", 0, 0.5, 0.5]], "relaxed_in": "r²SCAN", "before_relaxation": {"source": "a calculated one from the Alexandria database", "space_group": "P4/mmm", "cell": {"a": 5.217, "c": 3.73}, "sites": [["Y", "1a", 0, 0, 0], ["Sc", "1c", 0.5, 0.5, 0], ["Mg", "2e", 0, 0.5, 0.5]]}}, "notes_on_the_results": {"notes": ["Another structure of this formula, one from the Materials Project in space group Fm-3m, lies 14 meV per atom below the crystal. That structure has a formation energy of −0.069 eV per atom and 25.5 Å³ per atom, and is listed with 4 atoms in its primitive cell. On its own mesh of k-points, that structure's gap is zero in r²SCAN.", "The magnetic order is undecided, since the lowest states are too close to rank with confidence. DFT often gives a metal weak moments that the real one lacks, so this one's may not be real."]}, "run_times": {"relaxation_and_ground_state": ["The learned potential PET-MAD, first guess at the structure, which DFT may not use (4 atoms): 11 s on 4 vCPUs (AMD EPYC).", "r²SCAN single point, 9 runs: from 12 s (4 atoms, 432 k-points, light settings) to 80 s (8 atoms, 216 k-points, spin-polarised, light settings) on 4 vCPUs (Intel Xeon), summing to 6.1 min.", "r²SCAN single point, 2 runs (spin-polarised): 35 s (8 atoms, 972 k-points) and 46 s (16 atoms, 128 k-points, light settings) on 16 vCPUs (Intel Xeon).", "r²SCAN relaxation (4 atoms, 350 k-points, spin-polarised, 4 steps): 31 s on 4 vCPUs (Intel Xeon).", "r²SCAN relaxation (4 atoms, 1,944 k-points, spin-polarised, 5 steps): 33 s on 16 vCPUs (Intel Xeon).", "r²SCAN single point with band energies (4 atoms, 1,944 k-points, bands at 213 k-points, spin-polarised): 11 s on 16 vCPUs (AMD EPYC).", "Together these used 60 vCPU-minutes."]}}